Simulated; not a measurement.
{"formula": "ScTiB3", "space_group": "Cmcm", "property": "plasma frequency and Fermi velocity", "method": {"name": "r²SCAN", "program": "The DFT code and BoltzTraP2 26.3.1", "known_error": "In our tests on 28 metals, its plasma frequencies missed the measured ones by 13% in the median and were mostly too high, most of all in the magnets Fe and FeSn, at 1.7 and 2.6 times the measured."}, "notes": ["BoltzTraP2 interpolated the bands from 872 irreducible k-points. The sums over the Fermi surface are at 300 K, without spin–orbit coupling. The plasma frequency is Drude's, unscreened. All electrons are taken to have one mean free path λ, which isn't calculated. Correlations that make electrons heavier are left out."], "structure": {"cell": {"a": 3.42, "b": 19.315, "c": 3.102}, "sites": [["Sc", "4c", 0, 0.0717, 0.25], ["Ti", "4c", 0, 0.796, 0.25], ["B", "4c", 0, 0.3813, 0.25], ["B", "4c", 0, 0.477, 0.25], ["B", "4c", 0, 0.6682, 0.25]], "relaxed_in": "r²SCAN", "starting_structure": "a calculated one from the Alexandria database"}, "values": {"plasma_frequency_eV": 4.24, "rms_fermi_velocity_1e5_m_per_s": 4.53, "resistivity_times_mean_free_path_1e-16_ohm_m2": 13.0, "lowest_plasma_frequency_eV": 2.65, "highest_plasma_frequency_eV": 5.52, "resistivity_times_mean_free_path_along_best_axis_1e-16_ohm_m2": 7.6, "resistivity_times_mean_free_path_along_worst_axis_1e-16_ohm_m2": 32.8}, "ground_state": {"method": "r²SCAN", "program": "dft", "energy_above_hull_meV_per_atom": 70, "magnetic_order": "none"}, "notes_on_the_results": {"notes": ["The plasma frequency is 5.52 eV along c, 4.05 along a and 2.65 along b, with a root mean square of 4.24. On their own k-mesh, these sums have 0.34 states per eV and atom at the Fermi level.", "The resistivity times λ is 7.60 × 10⁻¹⁶ Ω m² along c, 14.5 along a and 32.8 along b, with a harmonic mean of 13.0."]}, "run_times": {"this_property": ["r²SCAN single point with band energies (10 atoms, 440 k-points, bands at 134 k-points): 27 s on 4 vCPUs (Intel Xeon).", "r²SCAN single point with band energies, 4 runs (10 atoms, 440 k-points): from 7 s (bands at 320 k-points) to 17 s (bands at 872 k-points) on 16 vCPUs, summing to 48 s.", "BoltzTraP2, band interpolation and Boltzmann transport, 3 runs (10 atoms, 5 bands): from 4 s (134 irreducible k-points) to 6 s (872 irreducible k-points) on 4 vCPUs (Intel Xeon), summing to 14 s.", "Together these used 16 vCPU-minutes."]}}